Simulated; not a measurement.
{"series": "The hops that limit the travel of guests with a vacancy of N in zinc-blende BN, at the charge +2", "what_changes": "the guest", "about": "These values are gathered from the members' own records, and the series may have further members that aren't given here. A pair of members is compared in the methods that have both. The methods disagree on it if two put it in opposite orders, each by more than any stated margin, and it's otherwise too close to tell if one is within that margin. Signs are counted likewise. A percentage is null where the mean size is within the margin. Agreement between methods doesn't show that they're right.", "quantities": [{"quantity": "the migration volume, in Å³", "methods_and_checks": ["Plane-wave PAW DFT, from supercells' stresses, with each method on its own lattice. This kind missed its check against measurements. The main methods missed five measured migration volumes, all small, by 93% of their mean size on average. Only one was in a host with a gap, germanium, where r²SCAN has the right sign but over twice the size. No saddle's anisotropy was checked. A migration volume can depend on the supercell's size, mostly in oxides and Ge. In r²SCAN a larger supercell changed 13 of 77 migration volumes by over 10% and 0.5 Å³, with a median of 19% among those. Ten of them were among the 32 in oxides, and two among the five in Ge."], "members": [{"member": "O on a site of N paired with a vacancy of N", "note": "The atom that moves most is N. The guest and the vacancy have formal charges of one sign, so the pair may not stay together. In the search this pair lay above its separated parts at every Fermi level, so it isn't bound, and would last only while they can't move.", "r²SCAN": 5.5, "HSE06": 5.3, "PBEsol": 4.3}, {"member": "S on a site of N paired with a vacancy of N", "note": "The atom that moves most is N. In the search this pair lay above its separated parts at every Fermi level, so it isn't bound, and would last only while they can't move.", "r²SCAN": 3.5, "HSE06": 3.3, "PBEsol": 3.2}], "agreement": {"margin": 0.7, "all methods": {"on_each_member's_sign": {"agree": 2, "disagree": 0}, "on_each_pair's_order": {"agree": 1, "disagree": 0}}, "HSE06 against r²SCAN": {"on_each_member's_sign": {"agree": 2, "disagree": 0}, "on_each_pair's_order": {"agree": 1, "disagree": 0}, "mean_difference": -0.2, "mean_absolute_difference_as_percent_of_the_mean_size": 4.4, "mean_absolute_difference_in_changes_between_members_as_percent_of_their_mean_size": 0.0}, "PBEsol against r²SCAN": {"on_each_member's_sign": {"agree": 2, "disagree": 0}, "on_each_pair's_order": {"agree": 1, "disagree": 0}, "mean_difference": -0.75, "mean_absolute_difference_as_percent_of_the_mean_size": 16.7, "mean_absolute_difference_in_changes_between_members_as_percent_of_their_mean_size": 45.0}}}]}